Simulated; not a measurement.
{"formula": "SrBiO3", "space_group": "P2_1/c", "property": "barrier to an ion's migration", "of": {"ion": "Sr", "charge": 2, "mechanism": "vacancy", "path": "the easiest that leads in all three directions"}, "method": {"name": "r²SCAN in a supercell, on paths from nudged elastic bands in the learned potential PET-MAD", "program": "The DFT code, with UPET 0.3.1 and ASE 3.30 for the paths", "known_error": "For doubly charged ions in crystals without moments we have compared only four barriers with measurements, which plain r²SCAN missed by 0.1 to 0.3 eV, three of them too low."}, "notes": ["The barrier is the least energy, above the lowest form of one isolated vacancy, at which the hops that were found join into one network in three directions. The energy to make the vacancy, its binding to other defects, and zero-point motion are left out.", "The supercell has 80 atoms and repeats every 11.9 Å, with the crystal's lattice held. The vacancy is made by removing Sr²⁺, against a uniform background charge, so no polaron goes with it.", "The potential's own values and the size corrections come from structures that the learned potential PET-MAD relaxed and DFT didn't. The potential was trained on r²SCAN, and has no notion of charge.", "Each energy has its own size correction, for the strain between the defect and its periodic copies, which the potential finds in a cell of 320 atoms. By a sum over point charges, the charge's interaction with its copies makes the barrier too high by about 0.8 eV divided by the static permittivity, which wasn't calculated.", "Fixed settings of the search for hops, unless a run says otherwise: BFGS relaxes the defect's forms to 0.015 eV/Å or for 150 steps, whichever comes first. A band starts with 5 to 9 images between its ends, and has springs of 1 eV/Å² and the improved tangent. FIRE moves it to 0.3 eV/Å or for 25 steps, and then, with its top image climbing and looser limits for the others, to 0.04 eV/Å or for 80 steps. A band that passes a resting place is split there. A top image that hasn't settled is then moved on its own, by BFGS. A hop is given up if its ends relax to other places, if over 0.12 eV/Å is left on its top image, or if an atom jumps over 2.2 Å between images. In a larger cell BFGS relaxes each form and saddle to 0.01 eV/Å or for 110 steps, with a saddle kept from moving along its band. Any band still running 120 minutes into the search is stopped, and so is any relaxation at 180 minutes.", "Fixed settings of DFT's correction of a hop: it takes up to 10 quasi-Newton steps, which start from the potential's force constants and move no atom over 0.2 Å. They end once the next is predicted to change the energy by under 0.02 eV, or 0.06 after the last that is allowed, and that change is added. A saddle whose first forces reach 0.15 eV/Å (rms) is also tested by a step off it, if any step is left.", "The values leave out spin–orbit coupling.", "The remaining notes are on the crystal's structure and ground state.", "With spin–orbit coupling a gap in r²SCAN is usually too narrow, so it needn't be nearer the real one than the gap without."], "caution": "Some of these results are doubtful; see the notes after them.", "structure": {"cell": {"a": 5.947, "b": 6.128, "c": 10.363, "beta": 124.94}, "sites": [["Sr", "4e", 0.2366, 0.0502, 0.7507], ["Bi", "2a", 0, 0, 0], ["Bi", "2d", 0.5, 0, 0.5], ["O", "4e", 0.1298, 0.2154, 0.4413], ["O", "4e", 0.2345, 0.6932, 0.4476], ["O", "4e", 0.3419, 0.0417, 0.2376]], "relaxed_in": "r²SCAN", "starting_structure": "a measured one from the Crystallography Open Database"}, "values": {"barrier_in_all_three_directions_eV": 2.23, "hops_calculated_in_DFT": [{"between": "two Sr sites", "length_Å": 4.39, "direction": "along ⟨110⟩", "saddle_above_the_lowest_form_eV": 2.09}, {"between": "two Sr sites", "length_Å": 4.31, "saddle_above_the_lowest_form_eV": 2.23}, {"between": "two Sr sites", "length_Å": 4.28, "saddle_above_the_lowest_form_eV": 2.23}], "neighbours_of_the_moving_ion": {"at_the_limiting_saddle": "4 O at 2.37 to 2.53 Å, 2 more O at 3.04 Å and 4 Bi at 3.16 to 3.22 Å", "nearest_other_atom_there": "O at 3.83 Å", "nearest_O_there_had_they_not_moved": "1.79 to 2.59 Å", "nearest_O_when_it_is_on_its_lattice_site": "6 at 2.50 to 2.82 Å"}, "size_correction_in_the_barrier_eV": -0.02, "by_the_learned_potential_alone": {"barrier_in_all_three_directions_eV": 2.29, "energies_along_the_limiting_hop_without_size_correction_eV": [0.0, 0.34, 0.97, 1.79, 2.31, 1.84, 1.04, 0.35, 0.0], "limiting_hop_bows_by_Å": 0.1}}, "ground_state": {"method": "r²SCAN", "program": "dft", "energy_above_hull_meV_per_atom": 0, "magnetic_order": "none"}, "notes_on_the_results": {"notes": ["On the potential's vacancy and saddle, r²SCAN found forces of 0.15 eV/Å (rms). Relaxing them in r²SCAN moved atoms by up to 0.09 Å. That took 1 step for the vacancy and 2 steps for the saddle.", "The easiest path, which crosses the crystal along b, takes 2.09 eV, by a calculation that rests partly on structures which only the potential relaxed.", "In the supercell the potential has 2.22 eV for the saddle that limits its own easiest path, and on the same structures, with no atom moved, a second potential, PET-OMat, has 2.42 eV.", "The search follows a limited number of forms and hops, and can miss a lower path. Of 8 candidate hops, 4 were followed to a saddle.", "The remaining notes are on the crystal's structure and ground state.", "Learned potentials relaxed some other structures of this formula and put them higher, and DFT didn't calculate them, so one may still be lower.", "At its size, the gap in r²SCAN is typically 20 to 40% too narrow, by our tests, and can be under half the real one."]}, "run_times": {"this_property": ["The learned potential PET-MAD, relaxations and nudged elastic bands for a vacancy's hops (79 atoms, at least 4 paths, minima and saddles relaxed again with 319 atoms): 4.5 min on 16 vCPUs (Intel Xeon).", "The learned potential PET-MAD, finite-difference Hessian to precondition DFT's steps, 4 runs (79 atoms): 91 to 97 s each on 4 vCPUs (AMD EPYC), summing to 6.3 min.", "r²SCAN single point, 14 runs (79 atoms, 4 k-points, charged cell): 14 to 20 s each on 16 vCPUs (AMD EPYC), summing to 3.7 min.", "Together these used 2.6 vCPU-hours."]}}